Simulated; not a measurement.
{"formula": "Zr3CN2", "space_group": "P-3m1", "property": "surface energy and work function", "of": {"face": "(0 0 0 1)", "termination": "half a plane of Zr, with N at 1.29 Å beneath it as cut"}, "method": {"name": "r²SCAN on a slab", "program": "dft", "known_error": "In our r²SCAN tests, work functions were 0.2 eV too low on average and up to 0.7 (37 faces of 16 crystals), and five elements' mean surface energies within 21% of measurement; compounds' are untested."}, "notes": ["The surface stress is rough: in our test on one face of a metal, it went from 0.8 to 1.9 N/m with the mesh and the thickness.", "The cut leaves half of one plane on each side, and a face that ends in a whole plane can have very different values.", "The cut breaks 53.9 Zr–Zr (3.27 to 3.29 Å) and 32.3 Zr–N (2.29 Å) bonds per nm², for the two new faces together.", "The slab is bare and stoichiometric. A learned potential (PET-OMat) chose its cut and starting positions, from which r²SCAN relaxed it. A reconstruction may have been missed, and no other thickness was tried."], "caution": "The crystal's structure or ground state is in some doubt; see the notes after the results.", "values": {"surface_energy_J_per_m2": 3.01, "work_function_eV": 3.8, "tensile_surface_stress_averaged_over_directions_N_per_m": -0.3, "outer_atoms_move_out_from_slab_middle_A": {"Zr": -0.26}}, "structure": {"cell": {"a": 3.274, "c": 8.022}, "sites": [["Zr", "1a", 0, 0, 0], ["Zr", "2d", "1/3", "2/3", 0.3354], ["C", "1b", 0, 0, 0.5], ["N", "2d", "1/3", "2/3", 0.8393]], "relaxed_in": "r²SCAN", "starting_structure": "a calculated one, made by putting other elements into a structure from the Materials Project or the Crystallography Open Database and relaxing it with the learned potential PET-OMat", "slab": {"atoms": 24, "thickness_A": 16.0, "surface_cell": {"a": 3.27, "b": 5.67, "gamma": 90.0}}}, "ground_state": {"method": "r²SCAN", "program": "dft", "energy_above_hull_meV_per_atom": 14, "magnetic_order": "none"}, "notes_on_the_results": {"notes": ["Another cut of this face gives 2.78 J/m², as the mean of its two sides.", "The remaining notes are on the crystal's structure and ground state.", "The crystal lies 14 meV per atom above another structure of this formula, one from Alexandria in space group Immm."]}, "run_times": {"this_property": ["The learned potential PET-OMat, first guess at the structure, which DFT may not use (6 atoms): 6 s on 4 vCPUs (Intel Xeon).", "The learned potential PET-OMat, screening and relaxations of candidate slabs, 3 runs (at most 112 atoms): from 21 s (1 face) to 2.0 min (14 faces) on 16 vCPUs, summing to 3.1 min.", "r²SCAN relaxation in a fixed cell (30 atoms, 44 k-points, cell with vacuum, 6 steps): 2.4 min on 4 vCPUs (Intel Xeon Platinum 8488C).", "r²SCAN relaxation in a fixed cell, 5 runs (cell with vacuum): from 9 s (12 atoms, 121 k-points, 5 steps) to 3.0 min (60 atoms, 30 k-points, 7 steps) on 16 vCPUs (AMD EPYC), summing to 6.6 min.", "r²SCAN single point, 5 runs: from 13 s (6 atoms, 2,601 k-points) to 62 s (6 atoms, 2,856 k-points) on 4 vCPUs, summing to 3.6 min.", "r²SCAN single point, 6 runs: from 22 s (12 atoms, 1,530 k-points) to 94 s (60 atoms, 63 k-points, cell with vacuum) on 16 vCPUs (AMD EPYC), summing to 5.4 min.", "Together these used 4.4 vCPU-hours.", "These runs were for 6 cuts of its faces together."]}}